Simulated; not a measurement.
{"formula": "FeCo2", "space_group": "I4/mmm", "property": "band gap", "method": {"name": "HSE06, without phonons or spin–orbit coupling", "program": "dft", "known_error": "In our tests HSE06 closed several narrow gaps, of up to 0.3 eV, and an optical one of 0.75 eV. A zero can also be false where the real crystal has a lower symmetry."}, "notes": ["The remaining notes are on the crystal's structure and ground state.", "r²SCAN puts the magnetic metals Cr, Fe and Co too low in energy beside many of their compounds, so one that has been made can seem unstable, most of all where that element is among its competing phases.", "r²SCAN can give a metal moments that are too large, or that the real one lacks, and can choose the wrong order."], "values": {"band_gap_eV": 0.0}, "structure": {"cell": {"a": 2.82, "c": 8.486}, "sites": [["Fe", "2a", 0, 0, 0], ["Co", "4e", 0, 0, 0.3341]], "relaxed_in": "r²SCAN", "starting_structure": "a calculated one from the Alexandria database"}, "ground_state": {"method": "r²SCAN", "program": "dft", "energy_above_hull_meV_per_atom": 7, "band_gap_eV": 0.0, "magnetic_order": "ferromagnetic"}, "notes_on_the_results": {"notes": ["Neither spin has a gap at the Fermi level in HSE06."]}, "run_times": {"this_property": ["HSE06 single point with band energies (3 atoms, 512 k-points, bands at 7 k-points, spin-polarised): 54 min on 16 vCPUs (AMD EPYC).", "HSE06 single point (3 atoms, 512 k-points, spin-polarised): 41 min on 16 vCPUs (AMD EPYC).", "Together these used 25 vCPU-hours."]}}